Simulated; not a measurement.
{"formula": "Ni7AlP2", "space_group": "I4/mmm", "property": "Bader charges", "method": {"name": "r²SCAN, with Bader's analysis of the density", "program": "our DFT code", "known_error": "In our tests on over 100 crystals, our DFT code's and VASP's mean charges of an element differed by 0.01 e in the median, and by about 0.3 e at most, in perchlorates, where our DFT code's match a calculation with all the electrons."}, "notes": ["Sites are numbered by element in the order of the structure's list, and are given only where an element's atoms differ by 0.05 e or more.", "A Bader charge is not an oxidation state: in a salt it's usually smaller, and in an alloy it also counts how the atoms share the space.", "Our own script averages the atoms' charges, and gives any maximum of the density on a bond between two like atoms of a non-metal or metalloid to those atoms.", "Electrons between the atoms, as in an electride, count as an atom's unless the density has a maximum there."], "structure": {"cell": {"a": 3.6, "c": 17.542}, "sites": [["Ni", "2a", 0, 0, 0], ["Ni", "4d", 0, 0.5, 0.25], ["Ni", "8g", 0, 0.5, 0.1004], ["Al", "2b", 0, 0, 0.5], ["P", "4e", 0, 0, 0.1719]], "relaxed_in": "r²SCAN", "starting_structure": "a calculated one from the Alexandria database"}, "values": {"mean_charges_e": {"Ni": -0.18, "Al": 1.99, "P": -0.36}, "charges_of_unlike_sites_e": {"Ni1": -0.54, "Ni2": 0.22, "Ni3": -0.29}, "mean_basin_volumes_Å3": {"Ni": 11.8, "Al": 5.4, "P": 12.8}}, "ground_state": {"method": "r²SCAN", "program": "our DFT code", "energy_above_hull_meV_per_atom": 9, "magnetic_order": "none"}, "run_times": {"this_property": ["Our DFT code, r²SCAN single point with Bader charges (10 atoms, 800 k-points): 38 s on 4 vCPUs (AMD EPYC)."]}}